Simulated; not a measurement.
{"material": "amorphous La₀.₉Al₀.₁O₁.₅ on GaN", "family": "amorphous insulators on GaN and silicon carbide", "design": {"channel": "GaN", "host": "La", "guest": "Al", "share": 0.1, "nitrogen": 0}, "what": "one cell of amorphous La₀.₉Al₀.₁O₁.₅", "formula": "Al4La34O57", "method": "Quenched from the melt with the learned potential PET-MAD, which also gave the vibrations, and relaxed with its cell in r²SCAN (our DFT code). The gap with vibrations is from one snapshot, so its difference from the gap at rest is noisy. A gap is at Γ. It passes over one filled level for every 20 anions, and up to as many empty ones that are spread over fewer than ten atoms. The optical permittivity is from r²SCAN in VASP.", "check_against_measurements": {"summary": "Barriers for holes were compared with 18 photoemission values from three groups, mostly of simple oxides on GaN. A change of insulator within one group's values was 0.63 eV off, against 1.03 eV for predicting no change, but among the metal oxides alone it was hardly better than predicting no change. Barriers for electrons failed the same check (1.6 eV off, no better than no change), and oxynitrides, the interface's own dipole and the other properties are unchecked.", "properties": {"barrier for holes": {"bar": "missed, with an error in a change of 0.63 eV, where 0.5 was allowed and predicting no change gives 1.03", "least_change_taken_as_resolved": "0.65 eV"}}, "failed": {"barrier for electrons": "an error in a change of 1.63 eV, against a bar of 0.50 and 1.60 for predicting no change"}}, "known_limit": "Against 12 measured cases on GaN and SiC, ten of this method's conduction edges were within about 0.8 eV, as often high as low. MgO's was about 3 eV too low, and that of an oxide of Al and Ti 1.5 eV too high. So a change in the barrier for electrons between insulators was no better than predicting none.", "caveats": ["By our own rule, a cell is partly crystallised if its cations' strongest Bragg peak is over half a perfect crystal's. Glassy ones have 0.15 to 0.4 of it, and some lie between.", "The hybrid's gaps of these glasses can miss those of real films by about 2 eV either way. Silica's is 9.9 eV against a measured 8.9 (Afanas'ev and Stesmans, 2000), and MgO's barriers on GaN are 2.3 eV for holes and 0.1 for electrons, against a measured 1.2 and 2.8 (Supardan and colleagues, 2019)."], "quench_ps": 13.8, "partly_crystallised": false, "density_g_cm3": 5.876, "optical_permittivity_zz": 4.041, "gap_ev": {"r2scan": 3.94, "hse06": 4.944, "dielectric_dependent_pbe0": 5.658, "dielectric_dependent_pbe0_with_vibrations": 5.407}, "cations": {"Al": {"anions_around": 4.0, "median_bond_angstrom": 1.782}, "La": {"anions_around": 6.382, "median_bond_angstrom": 2.463}}, "largest_force_left_ev_angstrom": 0.041, "structure_from_learned_potential": {"lattice_angstrom": [[11.693, 0.0, 0.0], [0.0, 11.693, 0.0], [0.0, 0.0, 11.693]], "sites_fractional": [["La", 0.2432, 0.5678, 0.8677], ["La", 0.0691, 0.4762, 0.2621], ["O", 0.1753, 0.5281, 0.4324], ["Al", 0.1577, 0.6666, 0.1004], ["O", 0.7658, 0.5097, 0.0294], ["O", 0.9709, 0.0466, 0.2979], ["O", 0.252, 0.8783, 0.573], ["La", 0.1821, 0.3269, 0.0178], ["O", 0.6687, 0.9665, 0.059], ["La", 0.4065, 0.3647, 0.1791], ["O", 0.7083, 0.4278, 0.4903], ["O", 0.5475, 0.4226, 0.7794], ["La", 0.4265, 0.7535, 0.176], ["O", 0.5705, 0.1763, 0.855], ["O", 0.8027, 0.1548, 0.1102], ["O", 0.4732, 0.1705, 0.2447], ["O", 0.7641, 0.521, 0.274], ["O", 0.5224, 0.812, 0.6868], ["O", 0.8654, 0.7948, 0.3085], ["La", 0.8131, 0.0524, 0.9141], ["Al", 0.922, 0.7291, 0.4346], ["O", 0.0665, 0.7819, 0.4314], ["La", 0.0126, 0.8123, 0.9247], ["O", 0.8284, 0.7307, 0.9291], ["La", 0.4095, 0.289, 0.8176], ["O", 0.9365, 0.949, 0.071], ["La", 0.3261, 0.0484, 0.2876], ["O", 0.6766, 0.9501, 0.8209], ["O", 0.0987, 0.3426, 0.5682], ["La", 0.0315, 0.9192, 0.6269], ["Al", 0.827, 0.4644, 0.4038], ["La", 0.2588, 0.7119, 0.4477], ["La", 0.2905, 0.0794, 0.5973], ["La", 0.7583, 0.7974, 0.714], ["O", 0.221, 0.1568, 0.4206], ["O", 0.9018, 0.0634, 0.5432], ["O", 0.5958, 0.7552, 0.2972], ["La", 0.5126, 0.6023, 0.6829], ["O", 0.6903, 0.9363, 0.5686], ["O", 0.4651, 0.6584, 0.4891], ["O", 0.8398, 0.2241, 0.8139], ["La", 0.5579, 0.5177, 0.9776], ["La", 0.313, 0.8119, 0.7462], ["La", 0.0101, 0.1349, 0.126], ["O", 0.3493, 0.1916, 0.0063], ["O", 0.8911, 0.7663, 0.5759], ["O", 0.9934, 0.3426, 0.1109], ["La", 0.5586, 0.0434, 0.7015], ["O", 0.4696, 0.5525, 0.1855], ["O", 0.4379, 0.6594, 0.8616], ["O", 0.3713, 0.8602, 0.3363], ["O", 0.044, 0.6298, 0.8087], ["O", 0.1018, 0.109, 0.6337], ["La", 0.7243, 0.3431, 0.6952], ["La", 0.016, 0.188, 0.4468], ["La", 0.0575, 0.8633, 0.2438], ["O", 0.6806, 0.1735, 0.5931], ["O", 0.4607, 0.0467, 0.4805], ["O", 0.9253, 0.5754, 0.4386], ["O", 0.2133, 0.7444, 0.9848], ["O", 0.709, 0.0884, 0.3779], ["La", 0.2554, 0.0151, 0.9598], ["La", 0.0547, 0.5333, 0.6093], ["La", 0.8704, 0.5484, 0.864], ["La", 0.7893, 0.3522, 0.1478], ["La", 0.2756, 0.3584, 0.4675], ["O", 0.372, 0.4297, 0.967], ["O", 0.1645, 0.5217, 0.0695], ["O", 0.2144, 0.346, 0.255], ["O", 0.1794, 0.0119, 0.1547], ["O", 0.177, 0.3773, 0.8257], ["O", 0.9112, 0.427, 0.702], ["O", 0.9093, 0.9208, 0.7846], ["O", 0.7056, 0.5996, 0.7499], ["La", 0.5489, 0.1344, 0.0531], ["La", 0.5569, 0.8423, 0.9338], ["Al", 0.7572, 0.0605, 0.5193], ["La", 0.0307, 0.2512, 0.7543], ["O", 0.5909, 0.3356, 0.0905], ["O", 0.01, 0.6992, 0.1194], ["O", 0.458, 0.3869, 0.3746], ["O", 0.2674, 0.6243, 0.6641], ["O", 0.3737, 0.0156, 0.7826], ["O", 0.4227, 0.9326, 0.0534], ["La", 0.5562, 0.2171, 0.4315], ["La", 0.5759, 0.5547, 0.3581], ["O", 0.151, 0.9047, 0.8043], ["La", 0.7775, 0.9825, 0.2273], ["O", 0.3969, 0.2562, 0.6102], ["La", 0.7831, 0.6865, 0.1346], ["La", 0.5345, 0.8536, 0.4625], ["O", 0.6003, 0.7023, 0.0536], ["O", 0.9152, 0.3525, 0.3514], ["O", 0.0962, 0.156, 0.9397], ["O", 0.2203, 0.7045, 0.2311]]}, "structure_after_r2scan": {"lattice_angstrom": [[11.911, 0.339, -0.244], [0.339, 11.783, 0.047], [-0.244, 0.047, 11.579]], "sites_fractional": [["La", 0.2425, 0.5706, 0.8671], ["La", 0.0646, 0.4721, 0.2599], ["O", 0.1722, 0.5254, 0.4344], ["Al", 0.1662, 0.6562, 0.1123], ["O", 0.764, 0.5052, 0.0257], ["O", 0.9795, 0.0493, 0.2928], ["O", 0.2522, 0.8774, 0.5719], ["La", 0.1821, 0.3251, 0.0123], ["O", 0.6708, 0.9679, 0.0662], ["La", 0.3945, 0.3795, 0.1798], ["O", 0.7178, 0.44, 0.4902], ["O", 0.5605, 0.4211, 0.7808], ["La", 0.4194, 0.7596, 0.175], ["O", 0.5729, 0.1644, 0.8657], ["O", 0.8053, 0.1578, 0.1043], ["O", 0.4577, 0.1772, 0.2458], ["O", 0.7589, 0.5258, 0.2707], ["O", 0.5307, 0.8126, 0.6835], ["O", 0.8665, 0.8011, 0.3014], ["La", 0.8052, 0.0561, 0.9095], ["Al", 0.9267, 0.7332, 0.4301], ["O", 0.0661, 0.7823, 0.4292], ["La", 0.0141, 0.8061, 0.9262], ["O", 0.8309, 0.7285, 0.9337], ["La", 0.4228, 0.2932, 0.8187], ["O", 0.9412, 0.9492, 0.0652], ["La", 0.3186, 0.0539, 0.2851], ["O", 0.6796, 0.9461, 0.8192], ["O", 0.0993, 0.3405, 0.5667], ["La", 0.0306, 0.9178, 0.6285], ["Al", 0.8295, 0.4727, 0.4017], ["La", 0.2583, 0.7038, 0.4532], ["La", 0.2844, 0.0757, 0.5974], ["La", 0.7652, 0.7993, 0.7092], ["O", 0.2098, 0.151, 0.4194], ["O", 0.8963, 0.0616, 0.5359], ["O", 0.5834, 0.747, 0.3059], ["La", 0.5274, 0.6059, 0.6878], ["O", 0.6876, 0.9413, 0.5629], ["O", 0.4631, 0.6552, 0.4947], ["O", 0.8443, 0.2224, 0.8086], ["La", 0.5565, 0.5201, 0.9876], ["La", 0.3192, 0.8098, 0.7459], ["La", 0.011, 0.1327, 0.1135], ["O", 0.3492, 0.1933, 0.9994], ["O", 0.8977, 0.7691, 0.5722], ["O", 0.9947, 0.3409, 0.1081], ["La", 0.5561, 0.0434, 0.6976], ["O", 0.4658, 0.557, 0.1798], ["O", 0.4399, 0.6605, 0.8598], ["O", 0.3655, 0.8664, 0.3344], ["O", 0.0378, 0.6296, 0.8127], ["O", 0.0974, 0.1045, 0.6324], ["La", 0.7304, 0.3476, 0.6878], ["La", 0.0115, 0.1846, 0.4452], ["La", 0.0628, 0.8617, 0.2402], ["O", 0.6757, 0.1745, 0.5938], ["O", 0.4528, 0.0479, 0.4792], ["O", 0.9261, 0.5803, 0.4321], ["O", 0.2146, 0.7305, 0.9951], ["O", 0.7041, 0.0976, 0.3726], ["La", 0.2581, 0.0175, 0.953], ["La", 0.0545, 0.531, 0.6122], ["La", 0.873, 0.5462, 0.8664], ["La", 0.7891, 0.3515, 0.1504], ["La", 0.2691, 0.3521, 0.4668], ["O", 0.3747, 0.432, 0.9592], ["O", 0.1815, 0.5116, 0.087], ["O", 0.2147, 0.3404, 0.2618], ["O", 0.179, 0.0064, 0.1455], ["O", 0.1624, 0.3878, 0.827], ["O", 0.9125, 0.4262, 0.7014], ["O", 0.9104, 0.9192, 0.7841], ["O", 0.7156, 0.6038, 0.741], ["La", 0.5467, 0.1382, 0.0656], ["La", 0.564, 0.8495, 0.9377], ["Al", 0.7524, 0.0634, 0.5177], ["La", 0.0295, 0.2523, 0.7518], ["O", 0.5879, 0.3368, 0.1033], ["O", 0.0196, 0.688, 0.1288], ["O", 0.4513, 0.3929, 0.3781], ["O", 0.2509, 0.6272, 0.6655], ["O", 0.3783, 0.0039, 0.7819], ["O", 0.4237, 0.9317, 0.0525], ["La", 0.5428, 0.2136, 0.4296], ["La", 0.5729, 0.5524, 0.3592], ["O", 0.1554, 0.8968, 0.81], ["La", 0.7895, 0.9913, 0.2305], ["O", 0.3934, 0.2459, 0.6182], ["La", 0.7838, 0.6853, 0.1354], ["La", 0.5269, 0.8506, 0.4639], ["O", 0.6022, 0.7036, 0.0577], ["O", 0.9142, 0.3567, 0.3494], ["O", 0.1023, 0.1607, 0.9339], ["O", 0.2276, 0.7057, 0.2401]]}, "run_times": ["r²SCAN and HSE06 on the channel's crystal in our DFT code (4 atoms): 11 s on 16 vCPUs (Intel Xeon).", "melt, quench and vibrations of the glass with PET-MAD, 6 runs (95 atoms): 807 to 944 s each on 4 vCPUs (Intel Xeon).", "r²SCAN relaxation of the glass in our DFT code, 6 runs (95 atoms): 131 to 1,472 s each on 16 vCPUs (AMD EPYC, Intel Xeon).", "levels of the glass in our DFT code, once with HSE06 and twice with dielectric-dependent PBE0, 6 runs (95 atoms): 270 to 1,296 s each on 16 vCPUs (AMD EPYC, Intel Xeon).", "melt and quench of the insulator on the channel with PET-MAD, 10 runs (277 atoms): 631 to 1,499 s each on 16 vCPUs (AMD EPYC, Intel Xeon).", "r²SCAN relaxation of the stack in our DFT code, 10 runs (367 atoms): 389 to 1,281 s each on 16 vCPUs (AMD EPYC, Intel Xeon)."]}